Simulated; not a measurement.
{"formula": "Ag2As2Se5", "space_group": "C2/m", "property": "plasma frequency and Fermi velocity", "method": {"name": "r²SCAN+rVV10", "program": "The DFT code and BoltzTraP2 26.3.1", "known_error": "In our tests on 28 metals, its plasma frequencies missed the measured ones by 13% in the median and were mostly too high, most of all in the magnets Fe and FeSn, at 1.7 and 2.6 times the measured."}, "notes": ["BoltzTraP2 interpolated the bands from 1938 irreducible k-points. The sums over the Fermi surface are at 300 K, without spin–orbit coupling. The plasma frequency is Drude's, unscreened. All electrons are taken to have one mean free path λ, which isn't calculated. Correlations that make electrons heavier are left out."], "structure": {"cell": {"a": 19.225, "b": 3.589, "c": 6.806, "beta": 102.89}, "sites": [["Ag", "4i", 0.4047, 0, 0.0417], ["As", "4i", 0.1025, 0, 0.5066], ["Se", "2a", 0, 0, 0], ["Se", "4i", 0.1745, 0, 0.8437], ["Se", "4i", 0.3319, 0, 0.6194]], "relaxed_in": "r²SCAN+rVV10", "starting_structure": "a calculated one from the Alexandria database"}, "values": {"plasma_frequency_eV": 1.92, "rms_fermi_velocity_1e5_m_per_s": 3.15, "resistivity_times_mean_free_path_1e-16_ohm_m2": 46.8, "lowest_plasma_frequency_eV": 0.78, "highest_plasma_frequency_eV": 2.97, "resistivity_times_mean_free_path_along_best_axis_1e-16_ohm_m2": 22.4, "resistivity_times_mean_free_path_along_worst_axis_1e-16_ohm_m2": 195}, "ground_state": {"method": "r²SCAN+rVV10", "program": "dft", "energy_above_hull_meV_per_atom": 96, "magnetic_order": "none"}, "notes_on_the_results": {"notes": ["The plasma frequency is 2.97 eV along b, 1.31 at 9° from a and 0.78 at 9° from the normal to the ab plane, with a root mean square of 1.92. On their own k-mesh, these sums have 0.36 states per eV and atom at the Fermi level.", "The resistivity times λ is 22.4 × 10⁻¹⁶ Ω m² along b, 69.1 at 8° from a and 195 at 8° from the normal to the ab plane, with a harmonic mean of 46.8."]}, "run_times": {"this_property": ["r²SCAN+rVV10 single point with band energies, 8 runs (9 atoms, 225 k-points): from 13 s (bands at 112 k-points) to 35 s (bands at 842 k-points) on 16 vCPUs (AMD EPYC), summing to 3.1 min.", "BoltzTraP2, band interpolation and Boltzmann transport, 4 runs (9 atoms, 4 bands): from 3 s (112 irreducible k-points) to 17 s (1,938 irreducible k-points) on 4 vCPUs (AMD EPYC), summing to 28 s.", "Together these used 52 vCPU-minutes."]}}